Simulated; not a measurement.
{"material": "SrZr₀.₂₅Hf₀.₇₅O₃/LaScO₃ on SrZrO₃(001)", "family": "junctions of perovskite oxides", "design": {"substrate": "SrZrO3", "face": "001", "first": "SrZr0.25Hf0.75O3", "second": "LaScO3"}, "junction": "SrZr₀.₂₅Hf₀.₇₅O₃/LaScO₃ on SrZrO₃(001)", "structure": "perovskite", "substrate": "SrZrO₃", "face": "(001)", "method": {"program": "dft", "version": "0.2.0 for most permittivities and relaxations of superlattices", "settings": "PAW at 520 eV. Each layer is relaxed in r²SCAN as a strained bulk crystal. Its band edges are those of a dielectric-dependent hybrid, which is PBE0 with its share of exact exchange set once to the inverse of the layer's electronic permittivity in r²SCAN. r²SCAN adds the shifts from a finer k-mesh and from spin–orbit coupling. The potentials at the atoms of an r²SCAN superlattice line up the two layers, whose middles are held while the interfaces relax, and the barriers are the mean of its two interfaces'."}, "check_against_measurements": {"summary": "The barrier for holes was compared with five measured junctions (Schafranek et al., 2011; Treske et al., 2015; Baniecki et al., 2017; Kim et al., 2019; Hoffmann et al., 2026), which are too few for a verdict. Two of the five are photoemission values that their authors think 0.3 and 0.4 eV too small, and two more junctions were left out since laboratories disagree. Its mean error was 0.58 eV in a value, more than the measured values' mean size of 0.34 eV, and 0.43 eV in a change between two junctions, which beats predicting no change (0.73 eV) only through one of the five. Two barriers calculated as 1.1 eV were measured as 0.16 and 0.30 eV, and one calculated as −0.54 eV as 0.15 eV. HSE06, which hadn't been chosen beforehand, did better on the same five, with 0.37 eV in a value and 0.16 eV in a change. The barrier for electrons did worse than predicting no change, with a mean error of 1.2 eV on six junctions, whose values were derived from valence offsets and gaps, or from tunnelling fits that their authors call underestimates (Kim et al., 2017 and 2019; Cho et al., 2021). Alloys and the gaps are unchecked.", "properties": {"barrier for holes": {"bar": "missed, with too few cases, an error in a change of 0.43 eV, against a bar of 0.35 and 0.73 for predicting no change, and an error in a value of 0.58 eV, against a bar of 0.17", "least_change_taken_as_resolved": "0.75 eV"}}, "failed": {"barrier for electrons": "an error in a change of 0.83 eV, against a bar of 0.13 and 0.27 for predicting no change"}}, "warnings": "An alloy is one small ordered cell, the interfaces are undoped, and the atoms don't vibrate. Whether a layer could be grown, or would relax its strain, separate or take another structure, is untested. Each bulk layer keeps a centre of inversion, so a ferroelectric is calculated unpolarised. The superlattice's free planes can polarise. In five junctions with a titanate, barring their moves in the plane changed the r²SCAN line-up by up to 0.05 eV. Relaxed in the DFT code's r²SCAN, eleven alloys' lattice constants lay from 0.1% below to 0.8% above the interpolated ones, so an alloy's strains can be out by that much. Two B cations in equal amounts are in rock-salt order, whose gap may be far from a random alloy's. The layers share an AO plane at one interface and a BO₂ plane at the other, and the barriers are the mean of the two. Those planes leave no charge even where the cations' valences differ, so any electron gas is left out.", "definitions": "The barrier for electrons is the second layer's conduction edge less the first's, and that for holes is the first's valence edge less the second's. Of the four methods, the last is the result, and the only one that the check against measurements speaks of. The substrate only sets the lattice in the plane. Strain is positive under tension, against a lattice that in an alloy is interpolated linearly between calculated ones.", "barriers_from_the_first_layer_into_the_second_eV": {"r²SCAN": {"electrons": 0.101, "holes": -0.317}, "HSE06": {"electrons": 0.426, "holes": -0.354}, "dielectric-dependent hybrid": {"electrons": 0.294, "holes": -0.521}, "that hybrid with spin–orbit coupling": {"electrons": 0.333, "holes": -0.504}}, "calculated_alignment": "staggered (type II)", "layers": [{"material": "SrZr₀.₂₅Hf₀.₇₅O₃", "is_an_ordered_model_of_an_alloy": true, "strains_along_the_cell_vectors_in_the_plane_percent": [0.41, 0.41], "principal_strains_in_the_plane_percent": [0.41, 0.41], "strain_along_the_growth_percent": -0.34, "mean_bonds_A": {"Zr–O": 2.099, "Hf–O": 2.087}, "mean_B_O_B_angles_degrees": {"in the plane": 158.1, "across the plane": 156.4}, "electronic_permittivity_r2scan": 4.12, "share_of_exact_exchange": 0.243, "orbitals_of_the_edges_r2scan": {"valence": {"O 2p": 0.988}, "conduction": {"O 2p": 0.021, "Zr 4d": 0.467, "Hf 5d": 0.507}}, "gap_eV": {"r²SCAN": 4.592, "HSE06": 5.634, "dielectric-dependent hybrid": 6.33, "that hybrid with spin–orbit coupling": 6.261}, "structure_before_relaxing_A": {"symbols": ["O", "O", "O", "O", "O", "O", "O", "O", "O", "O", "O", "O", "Zr", "Hf", "Hf", "Hf", "Sr", "Sr", "Sr", "Sr"], "cell": [[5.812, 0.0, 0.0], [0.0, 5.812, 0.0], [0.0, 0.0, 8.164704]], "positions": [[1.3077, 1.5983, -0.204129], [4.2137, 1.3077, 0.204129], [1.5983, 4.5043, -0.204129], [4.5043, 4.2137, 0.204129], [0.290583, 0.0, 2.041176], [2.615417, 2.906, 2.041176], [1.3077, 1.5983, 4.286481], [4.2137, 1.3077, 3.878223], [1.5983, 4.5043, 4.286481], [4.5043, 4.2137, 3.878223], [-0.290583, 0.0, 6.123528], [3.196583, 2.906, 6.123528], [0.0, 0.0, 0.0], [2.906, 2.906, 0.0], [0.0, 0.0, 4.082352], [2.906, 2.906, 4.082352], [2.906, 0.0, 2.041176], [0.0, 2.906, 2.041176], [2.906, 0.0, 6.123528], [0.0, 2.906, 6.123528]]}, "structure_after_relaxing_A": {"symbols": ["O", "O", "O", "O", "O", "O", "O", "O", "O", "O", "O", "O", "Zr", "Hf", "Hf", "Hf", "Sr", "Sr", "Sr", "Sr"], "cell": [[5.812, 0.0, 0.0], [0.0, 5.812, 0.0], [-0.001053, -0.002417, 8.156767]], "positions": [[1.268346, 1.646719, 7.848642], [4.162756, 1.2673, 0.305934], [1.648191, 4.542283, 7.850832], [4.542601, 4.162864, 0.308125], [0.418853, 0.092111, 2.047765], [2.491269, 2.993689, 2.040264], [1.284077, 1.621376, 4.384807], [4.190245, 1.282816, 3.774457], [1.620702, 4.526767, 4.38231], [4.52687, 4.188207, 3.77196], [5.392094, -0.094529, 6.109002], [3.319678, 2.815894, 6.116503], [-0.0, -0.0, 0.0], [2.906, 2.906, 0.0], [-0.000527, -0.001209, 4.078383], [2.905473, 2.904791, 4.078383], [2.938327, -0.151009, 2.044466], [-0.032487, 2.756009, 2.045227], [2.87262, 0.148592, 6.112301], [0.031434, 3.053574, 6.111539]]}}, {"material": "LaScO₃", "is_an_ordered_model_of_an_alloy": false, "strains_along_the_cell_vectors_in_the_plane_percent": [1.38, 1.38], "principal_strains_in_the_plane_percent": [1.38, 1.38], "strain_along_the_growth_percent": -1.19, "mean_bonds_A": {"Sc–O": 2.118}, "mean_B_O_B_angles_degrees": {"in the plane": 149.7, "across the plane": 145.8}, "electronic_permittivity_r2scan": 4.63, "share_of_exact_exchange": 0.216, "orbitals_of_the_edges_r2scan": {"valence": {"O 2p": 0.976, "La 5p": 0.006, "La 5d": 0.01}, "conduction": {"O 2p": 0.02, "Sc 3d": 0.629, "La 5d": 0.095, "La 4f": 0.255}}, "gap_eV": {"r²SCAN": 4.376, "HSE06": 5.706, "dielectric-dependent hybrid": 6.104, "that hybrid with spin–orbit coupling": 6.09}, "structure_before_relaxing_A": {"symbols": ["O", "O", "O", "O", "O", "O", "O", "O", "O", "O", "O", "O", "Sc", "Sc", "Sc", "Sc", "La", "La", "La", "La"], "cell": [[5.812, 0.0, 0.0], [0.0, 5.812, 0.0], [0.0, 0.0, 8.040702]], "positions": [[1.3077, 1.5983, -0.201035], [4.2137, 1.3077, 0.201035], [1.5983, 4.5043, -0.201035], [4.5043, 4.2137, 0.201035], [0.290575, 0.0, 2.010176], [2.615425, 2.906, 2.010176], [1.3077, 1.5983, 4.221386], [4.2137, 1.3077, 3.819317], [1.5983, 4.5043, 4.221386], [4.5043, 4.2137, 3.819317], [-0.290575, 0.0, 6.030527], [3.196575, 2.906, 6.030527], [0.0, 0.0, 0.0], [2.906, 2.906, 0.0], [0.0, 0.0, 4.020351], [2.906, 2.906, 4.020351], [2.906, 0.0, 2.010176], [0.0, 2.906, 2.010176], [2.906, 0.0, 6.030527], [0.0, 2.906, 6.030527]]}, "structure_after_relaxing_A": {"symbols": ["O", "O", "O", "O", "O", "O", "O", "O", "O", "O", "O", "O", "Sc", "Sc", "Sc", "Sc", "La", "La", "La", "La"], "cell": [[5.812, 0.0, 0.0], [0.0, 5.812, 0.0], [0.0, 0.0, 8.010681]], "positions": [[1.198196, 1.717703, 7.592056], [4.104196, 1.188297, 0.418624], [1.707804, 4.623703, 7.592056], [4.613804, 4.094297, 0.418624], [0.584795, 0.195125, 2.00267], [2.321205, 3.101125, 2.00267], [1.198196, 1.717703, 4.423965], [4.104196, 1.188297, 3.586716], [1.707804, 4.623703, 4.423965], [4.613804, 4.094297, 3.586716], [5.227205, -0.195125, 6.00801], [3.490795, 2.710875, 6.00801], [0.0, -0.0, -0.0], [2.906, 2.906, -0.0], [0.0, -0.0, 4.00534], [2.906, 2.906, 4.00534], [2.954974, -0.242173, 2.00267], [-0.048974, 2.663827, 2.00267], [2.857026, 0.242173, 6.00801], [0.048974, 3.148173, 6.00801]]}}], "superlattice": {"thicknesses_A": {"LaScO₃": 22.0, "SrZr₀.₂₅Hf₀.₇₅O₃": 26.5}, "atoms_held": [1, 3, 6, 8, 11, 14, 17, 20, 23, 26, 29, 31, 34, 36, 39, 42, 45, 48, 51, 53, 56, 59, 63, 66, 70, 73, 76, 79, 82, 85, 89, 92, 95, 98, 102, 105, 108, 111, 115, 118], "structure_before_relaxing_A": {"symbols": ["O", "O", "O", "O", "O", "O", "O", "O", "O", "O", "O", "O", "O", "O", "O", "O", "O", "O", "O", "O", "O", "O", "O", "O", "O", "O", "O", "O", "O", "O", "O", "O", "O", "Sc", "Sc", "Sc", "Sc", "Sc", "Sc", "Sc", "Sc", "Sc", "Sc", "Sc", "La", "La", "La", "La", "La", "La", "La", "La", "La", "La", "La", "O", "O", "O", "O", "O", "O", "O", "O", "O", "O", "O", "O", "O", "O", "O", "O", "O", "O", "O", "O", "O", "O", "O", "O", "O", "O", "O", "O", "O", "O", "O", "O", "O", "O", "O", "O", "O", "O", "O", "Zr", "Zr", "Zr", "Hf", "Hf", "Hf", "Hf", "Hf", "Hf", "Hf", "Hf", "Hf", "Hf", "Sr", "Sr", "Sr", "Sr", "Sr", "Sr", "Sr", "Sr", "Sr", "Sr", "Sr", "Sr", "Sr"], "cell": [[5.812, 0.0, 0.0], [0.0, 5.812, 0.0], [-0.003422, -0.007855, 48.538866]], "positions": [[1.194774, 1.709848, 48.120241], [1.198196, 1.717703, 7.592056], [1.198196, 1.717703, 15.602737], [4.104196, 1.188297, 8.429305], [4.104196, 1.188297, 16.439986], [1.704382, 4.615848, 48.120241], [1.707804, 4.623703, 7.592056], [1.707804, 4.623703, 15.602737], [4.613804, 4.094297, 8.429305], [4.613804, 4.094297, 16.439986], [0.584795, 0.195125, 2.00267], [0.584795, 0.195125, 10.013351], [0.584795, 0.195125, 18.024032], [2.321205, 3.101125, 2.00267], [2.321205, 3.101125, 10.013351], [2.321205, 3.101125, 18.024032], [1.198196, 1.717703, 4.423965], [1.198196, 1.717703, 12.434646], [1.198196, 1.717703, 20.445327], [4.104196, 1.188297, 3.586716], [4.104196, 1.188297, 11.597397], [4.104196, 1.188297, 19.608078], [1.707804, 4.623703, 4.423965], [1.707804, 4.623703, 12.434646], [1.707804, 4.623703, 20.445327], [4.613804, 4.094297, 3.586716], [4.613804, 4.094297, 11.597397], [4.613804, 4.094297, 19.608078], [5.227205, 5.616875, 6.00801], [5.227205, 5.616875, 14.018691], [3.490795, 2.710875, 6.00801], [3.490795, 2.710875, 14.018691], [3.490795, 2.710875, 22.029372], [0.0, 0.0, 0.0], [0.0, 0.0, 8.010681], [0.0, 0.0, 16.021362], [2.906, 2.906, 8.010681], [2.906, 2.906, 16.021362], [0.0, 0.0, 4.00534], [0.0, 0.0, 12.016021], [0.0, 0.0, 20.026702], [2.906, 2.906, 4.00534], [2.906, 2.906, 12.016021], [2.906, 2.906, 20.026702], [2.954974, 5.569827, 2.00267], [2.954974, 5.569827, 10.013351], [2.954974, 5.569827, 18.024032], [5.763026, 2.663827, 2.00267], [5.763026, 2.663827, 10.013351], [5.763026, 2.663827, 18.024032], [2.857026, 0.242173, 6.00801], [2.857026, 0.242173, 14.018691], [0.048974, 3.148173, 6.00801], [0.048974, 3.148173, 14.018691], [0.048974, 3.148173, 22.029372], [1.269136, 1.648532, 23.76044], [1.268083, 1.646115, 31.917207], [1.26703, 1.643698, 40.073974], [4.162493, 1.266696, 24.374499], [4.16144, 1.264279, 32.531266], [4.160387, 1.261862, 40.688033], [4.162756, 1.2673, 0.305934], [1.648981, 4.544096, 23.76263], [1.647928, 4.541679, 31.919397], [1.646875, 4.539262, 40.076164], [4.542338, 4.16226, 24.37669], [4.541285, 4.159843, 32.533457], [4.540232, 4.157426, 40.690224], [4.542601, 4.162864, 0.308125], [0.41859, 0.091507, 26.11633], [0.417537, 0.08909, 34.273097], [0.416484, 0.086673, 42.429864], [2.491006, 2.993085, 26.108829], [2.489953, 2.990668, 34.265596], [2.4889, 2.988251, 42.422363], [1.283814, 1.620772, 28.453372], [1.282761, 1.618355, 36.610139], [1.281708, 1.615938, 44.766906], [4.189982, 1.282212, 27.843022], [4.188929, 1.279795, 35.999789], [4.187876, 1.277378, 44.156556], [1.620439, 4.526163, 28.450875], [1.619386, 4.523746, 36.607642], [1.618333, 4.521329, 44.764409], [4.526607, 4.187603, 27.840525], [4.525554, 4.185186, 35.997292], [4.524501, 4.182769, 44.154059], [5.392884, 5.719284, 22.0208], [5.391831, 5.716867, 30.177567], [5.390778, 5.71445, 38.334334], [5.389725, 5.712033, 46.491101], [3.319415, 2.81529, 30.185068], [3.318362, 2.812873, 38.341835], [3.317309, 2.810456, 46.498602], [-0.000263, -0.000604, 24.068565], [-0.001316, -0.003021, 32.225332], [-0.002369, -0.005438, 40.382099], [2.905737, 2.905396, 24.068565], [2.904684, 2.902979, 32.225332], [2.903631, 2.900562, 40.382099], [2.906, 2.906, 0.0], [-0.00079, -0.001813, 28.146948], [-0.001843, -0.00423, 36.303715], [-0.002896, -0.006647, 44.460482], [2.90521, 2.904187, 28.146948], [2.904157, 2.90177, 36.303715], [2.903104, 2.899353, 44.460482], [2.938064, 5.660387, 26.113031], [2.937011, 5.65797, 34.269798], [2.935958, 5.655553, 42.426565], [5.77925, 2.755405, 26.113792], [5.778197, 2.752988, 34.270559], [5.777144, 2.750571, 42.427326], [2.87341, 0.150405, 22.024099], [2.872357, 0.147988, 30.180866], [2.871304, 0.145571, 38.337633], [2.870251, 0.143154, 46.4944], [0.031171, 3.05297, 30.180104], [0.030118, 3.050553, 38.336871], [0.029065, 3.048136, 46.493638]]}, "structure_after_relaxing_A": {"symbols": ["O", "O", "O", "O", "O", "O", "O", "O", "O", "O", "O", "O", "O", "O", "O", "O", "O", "O", "O", "O", "O", "O", "O", "O", "O", "O", "O", "O", "O", "O", "O", "O", "O", "Sc", "Sc", "Sc", "Sc", "Sc", "Sc", "Sc", "Sc", "Sc", "Sc", "Sc", "La", "La", "La", "La", "La", "La", "La", "La", "La", "La", "La", "O", "O", "O", "O", "O", "O", "O", "O", "O", "O", "O", "O", "O", "O", "O", "O", "O", "O", "O", "O", "O", "O", "O", "O", "O", "O", "O", "O", "O", "O", "O", "O", "O", "O", "O", "O", "O", "O", "O", "Zr", "Zr", "Zr", "Hf", "Hf", "Hf", "Hf", "Hf", "Hf", "Hf", "Hf", "Hf", "Hf", "Sr", "Sr", "Sr", "Sr", "Sr", "Sr", "Sr", "Sr", "Sr", "Sr", "Sr", "Sr", "Sr"], "cell": [[5.812, 0.0, 0.0], [0.0, 5.812, 0.0], [-0.003422, -0.007855, 48.538866]], "positions": [[1.217477, 1.722381, 48.246609], [1.198196, 1.717703, 7.592056], [1.195315, 1.718254, 15.596634], [4.104196, 1.188297, 8.429305], [4.099721, 1.183962, 16.438454], [1.719077, 4.605149, 48.245417], [1.707804, 4.623703, 7.592056], [1.706529, 4.62418, 15.601789], [4.613804, 4.094297, 8.429305], [4.610501, 4.0967, 16.44765], [0.564499, 0.19396, 2.008376], [0.584795, 0.195125, 10.013351], [0.581677, 0.194602, 18.019183], [2.351362, 3.079745, 1.998737], [2.321205, 3.101125, 10.013351], [2.328041, 3.084434, 18.016294], [1.198372, 1.727219, 4.415477], [1.198196, 1.717703, 12.434646], [1.156374, 1.730706, 20.406592], [4.105829, 1.197827, 3.58547], [4.104196, 1.188297, 11.597397], [4.107816, 1.203038, 19.606892], [1.716338, 4.632419, 4.40912], [1.707804, 4.623703, 12.434646], [1.620142, 4.544158, 20.393234], [4.615364, 4.096327, 3.588464], [4.613804, 4.094297, 11.597397], [4.584128, 4.099761, 19.644706], [5.227481, 5.615684, 6.007341], [5.227205, 5.616875, 14.018691], [3.49124, 2.711271, 6.008245], [3.490795, 2.710875, 14.018691], [3.44592, 2.792982, 22.070983], [0.028668, -0.002884, -0.038311], [-0.0, 0.0, 8.010681], [-0.001739, 0.003194, 16.020779], [2.906, 2.906, 8.010681], [2.903556, 2.904805, 16.021799], [-0.003598, 0.003184, 3.999686], [0.0, 0.0, 12.016021], [0.005932, -0.000961, 20.012992], [2.914173, 2.917079, 4.015264], [2.906, 2.906, 12.016021], [2.874286, 2.890676, 20.018853], [2.938912, 5.604169, 1.996347], [2.954974, 5.569827, 10.013351], [2.95368, 5.569622, 18.030313], [5.761385, 2.66442, 1.994939], [5.763026, 2.663827, 10.013351], [5.756809, 2.671197, 18.036448], [2.856973, 0.243014, 6.009126], [2.857026, 0.242173, 14.018691], [0.050827, 3.148751, 6.007833], [0.048974, 3.148173, 14.018691], [0.03763, 3.146948, 21.937891], [1.217259, 1.701824, 23.691531], [1.268083, 1.646115, 31.917207], [1.266931, 1.644979, 40.071727], [4.137854, 1.258133, 24.418454], [4.16144, 1.264279, 32.531266], [4.159191, 1.263527, 40.685237], [4.134481, 1.273124, 0.422775], [1.622156, 4.531212, 23.720158], [1.647928, 4.541679, 31.919397], [1.6472, 4.540446, 40.075149], [4.543255, 4.155902, 24.409195], [4.541285, 4.159843, 32.533457], [4.539362, 4.157603, 40.688317], [4.548139, 4.144154, 0.421898], [0.437012, 0.105856, 26.114727], [0.417537, 0.08909, 34.273097], [0.414177, 0.089781, 42.431958], [2.478038, 2.994739, 26.109242], [2.489953, 2.990668, 34.265596], [2.487301, 2.987898, 42.420387], [1.286928, 1.621, 28.459608], [1.282761, 1.618355, 36.610139], [1.280523, 1.627581, 44.76921], [4.193691, 1.287057, 27.843639], [4.188929, 1.279795, 35.999789], [4.184631, 1.283747, 44.151698], [1.619589, 4.526625, 28.450561], [1.619386, 4.523746, 36.607642], [1.622588, 4.5269, 44.76268], [4.523164, 4.194548, 27.836688], [4.525554, 4.185186, 35.997292], [4.520293, 4.188234, 44.147265], [5.336771, 5.631463, 22.063707], [5.392839, 5.71755, 30.175873], [5.390778, 5.71445, 38.334334], [5.378361, 5.699001, 46.490233], [3.320532, 2.818064, 30.184349], [3.318362, 2.812873, 38.341835], [3.335301, 2.806228, 46.497471], [-0.026535, 0.021024, 24.064613], [-0.001316, -0.003021, 32.225332], [-0.001831, -0.004229, 40.38992], [2.914495, 2.913041, 24.065914], [2.904684, 2.902979, 32.225332], [2.903743, 2.901597, 40.3791], [2.876134, 2.910489, -0.041054], [0.001675, -0.000142, 28.146251], [-0.001843, -0.00423, 36.303715], [-0.008449, 0.00366, 44.482935], [2.903457, 2.90247, 28.147692], [2.904157, 2.90177, 36.303715], [2.903005, 2.906636, 44.446252], [2.938303, 5.651445, 26.138527], [2.937011, 5.65797, 34.269798], [2.933942, 5.660041, 42.425815], [5.776409, 2.759367, 26.127052], [5.778197, 2.752988, 34.270559], [5.775605, 2.752764, 42.428299], [2.853461, 0.187825, 21.966179], [2.873305, 0.148217, 30.187225], [2.871304, 0.145571, 38.337633], [2.87595, 0.15072, 46.475236], [0.031357, 3.054601, 30.186078], [0.030118, 3.050553, 38.336871], [0.03312, 3.080362, 46.48285]]}}, "run_times": ["r²SCAN relaxation of a strained layer in the DFT code, 4 runs (20 atoms): 33 to 112 s each on 16 vCPUs (AMD EPYC).", "r²SCAN bands and permittivity of a strained layer in the DFT code, 2 runs (20 atoms): 111 to 213 s each on 16 vCPUs (AMD EPYC, Intel Xeon).", "r²SCAN, HSE06, dielectric-dependent hybrid and spin–orbit levels of a strained layer in the DFT code, 2 runs (20 atoms): 187 to 424 s each on 16 vCPUs (AMD EPYC, Intel Xeon).", "r²SCAN relaxation of the superlattice (120 atoms): 284 s on 16 vCPUs (AMD EPYC)."]}